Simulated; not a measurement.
{"formula": "V2CoIrSi2", "space_group": "Pm", "property": "Bader charges", "method": {"name": "r²SCAN, with Bader's analysis of the density", "program": "our DFT code", "known_error": "In our tests on over 100 crystals, our DFT code's and VASP's mean charges of an element differed by 0.01 e in the median, and by about 0.3 e at most, in perchlorates, where our DFT code's match a calculation with all the electrons."}, "notes": ["Sites are numbered by element in the order of the structure's list, and are given only where an element's atoms differ by 0.05 e or more.", "A Bader charge is not an oxidation state: in a salt it's usually smaller, and in an alloy it also counts how the atoms share the space.", "Our own script averages the atoms' charges, and gives any maximum of the density on a bond between two like atoms of a non-metal or metalloid to those atoms.", "The values leave out spin–orbit coupling.", "The remaining notes are on the crystal's structure and ground state.", "r²SCAN puts the magnetic metals Cr, Fe and Co too low in energy beside many of their compounds, so one that has been made can seem unstable, most of all where that element is among its competing phases.", "In an intermetallic compound, boride, carbide or silicide of a transition metal, the gap in r²SCAN can be too wide as well as too narrow."], "values": {"mean_charges_e": {"V": 1.24, "Co": -1.04, "Ir": -2.0, "Si": 0.28}, "charges_of_unlike_sites_e": {"V1": 1.18, "V2": 1.24, "V3": 1.27, "V4": 1.28, "V5": 1.24, "V6": 1.28, "V7": 1.21, "V8": 1.24, "Si1": 0.5, "Si2": -0.01, "Si3": 0.32, "Si4": 0.29, "Si5": 0.09, "Si6": 0.27, "Si7": 0.77, "Si8": -0.01}, "mean_basin_volumes_Å3": {"V": 9.9, "Co": 14.6, "Ir": 23.0, "Si": 14.2}}, "structure": {"cell": {"a": 6.819, "b": 3.918, "c": 13.028, "beta": 99.68}, "sites": [["V", "1a", 0, 0, 0], ["V", "1a", 0.237, 0, 0.749], ["V", "1a", 0.4857, 0, 0.5031], ["V", "1a", 0.7448, 0, 0.2402], ["V", "1b", 0.0113, 0.5, 0.5061], ["V", "1b", 0.2445, 0.5, 0.2396], ["V", "1b", 0.5037, 0.5, 0.0068], ["V", "1b", 0.7666, 0.5, 0.7592], ["Co", "1a", 0.1857, 0, 0.5662], ["Co", "1a", 0.6882, 0, 0.0617], ["Co", "1a", 0.9418, 0, 0.8177], ["Co", "1b", 0.1859, 0.5, 0.06], ["Ir", "1a", 0.4328, 0, 0.3093], ["Ir", "1b", 0.4384, 0.5, 0.8161], ["Ir", "1b", 0.688, 0.5, 0.5677], ["Ir", "1b", 0.936, 0.5, 0.3109], ["Si", "1a", 0.1239, 0, 0.3822], ["Si", "1a", 0.3704, 0, 0.1169], ["Si", "1a", 0.6366, 0, 0.8806], ["Si", "1a", 0.8835, 0, 0.632], ["Si", "1b", 0.1209, 0.5, 0.8795], ["Si", "1b", 0.3656, 0.5, 0.6264], ["Si", "1b", 0.624, 0.5, 0.3777], ["Si", "1b", 0.8737, 0.5, 0.1176]], "relaxed_in": "r²SCAN", "starting_structure": "a calculated one from the Open Quantum Materials Database"}, "ground_state": {"method": "r²SCAN", "program": "our DFT code", "energy_above_hull_meV_per_atom": 65, "magnetic_order": "none"}, "run_times": {"this_property": ["Our DFT code, r²SCAN single point with Bader charges (24 atoms, 120 k-points): 2.0 min on 16 vCPUs (Intel Xeon)."]}}